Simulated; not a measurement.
{"formula": "Pd3Pt3Ag2", "space_group": "C2/m", "property": "Bader charges", "method": {"name": "r²SCAN, with Bader's analysis of the density", "program": "our DFT code", "known_error": "In our tests on over 100 crystals, our DFT code's and VASP's mean charges of an element differed by 0.01 e in the median, and by about 0.3 e at most, in perchlorates, where our DFT code's match a calculation with all the electrons."}, "notes": ["Sites are numbered by element in the order of the structure's list, and are given only where an element's atoms differ by 0.05 e or more.", "A Bader charge is not an oxidation state: in a salt it's usually smaller, and in an alloy it also counts how the atoms share the space.", "Our own script averages the atoms' charges, and gives any maximum of the density on a bond between two like atoms of a non-metal or metalloid to those atoms.", "Electrons between the atoms, as in an electride, count as an atom's unless the density has a maximum there.", "The values leave out spin–orbit coupling."], "structure": {"cell": {"a": 5.556, "b": 11.144, "c": 4.869, "beta": 124.31}, "sites": [["Pd", "2a", 0, 0, 0], ["Pd", "4h", 0, 0.1259, 0.5], ["Pt", "2b", 0, 0.5, 0], ["Pt", "4h", 0, 0.3816, 0.5], ["Ag", "4g", 0, 0.2497, 0]], "relaxed_in": "r²SCAN", "starting_structure": "a calculated one from the Alexandria database"}, "values": {"mean_charges_e": {"Pd": 0.04, "Pt": -0.19, "Ag": 0.22}, "charges_of_unlike_sites_e": {"Pd1": 0.08, "Pd2": 0.02, "Pt1": -0.15, "Pt2": -0.21}, "mean_basin_volumes_Å3": {"Pd": 14.9, "Pt": 17.0, "Ag": 14.5}}, "ground_state": {"method": "r²SCAN", "program": "our DFT code", "energy_above_hull_meV_per_atom": 45, "magnetic_order": "none"}, "run_times": {"this_property": ["Our DFT code, r²SCAN single point with Bader charges (8 atoms, 720 k-points): 17 s on 16 vCPUs (AMD EPYC)."]}}